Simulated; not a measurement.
{"formula": "Y6InS4", "space_group": "Cmcm", "property": "electric field gradients and quadrupole couplings", "method": {"name": "r²SCAN", "program": "dft", "known_error": "In our tests on 74 crystals, 83 quadrupole couplings of various elements lay typically 10% from the measured ones, and within 25% four times in five, though small ones can be far off."}, "notes": ["The gradients are for atoms at rest. Vzz is the tensor's principal value of largest size. A coupling is the size of eQVzz/h, for the isotope's tabulated quadrupole moment Q (Stone, IAEA, INDC(NDS)-0833, 2021). A site's number counts its element's sites in the structure's order.", "Spin–orbit coupling is left out, which can move the gradients at and beside In. In our tests it moved some heavy elements' by next to nothing, and Bi's in Bi₂Se₃ by over half."], "structure": {"cell": {"a": 3.944, "b": 13.104, "c": 20.087}, "sites": [["Y", "4a", 0, 0, 0], ["Y", "4c", 0, 0.153, 0.25], ["Y", "8f", 0, 0.2708, 0.5846], ["Y", "8f", 0, 0.4597, 0.1588], ["In", "4c", 0, 0.835, 0.25], ["S", "8f", 0, 0.0935, 0.121], ["S", "8f", 0, 0.3623, 0.0391]], "relaxed_in": "r²SCAN", "starting_structure": "a calculated one from the Alexandria database"}, "values": {"sites": {"Y1": {"Vzz_1e21_V_per_m2": -3.08, "asymmetry": 0.06}, "Y2": {"Vzz_1e21_V_per_m2": -3.98, "asymmetry": 0.52}, "Y3": {"Vzz_1e21_V_per_m2": -0.78, "asymmetry": 0.47}, "Y4": {"Vzz_1e21_V_per_m2": -2.42, "asymmetry": 0.1}, "In": {"Vzz_1e21_V_per_m2": 6.8, "asymmetry": 0.33, "Vzz_axis": "along a", "isotope": "115In", "quadrupole_coupling_size_MHz": 127, "highest_NQR_line_MHz": 21.0}, "S1": {"Vzz_1e21_V_per_m2": -1.18, "asymmetry": 0.46, "isotope": "33S", "quadrupole_coupling_size_MHz": 1.98, "highest_NQR_line_MHz": 1.02}, "S2": {"Vzz_1e21_V_per_m2": -0.69, "asymmetry": 0.66, "isotope": "33S", "quadrupole_coupling_size_MHz": 1.15, "highest_NQR_line_MHz": 0.616}}}, "ground_state": {"method": "r²SCAN", "program": "dft", "energy_above_hull_meV_per_atom": 0, "magnetic_order": "none"}, "notes_on_the_results": {"notes": ["By Löwdin's projections, In's p orbital along the axis of Vzz holds 0.80 electrons, and the two across it 0.98 each on average. These counts move charge from anions to cations, so they compare only between sites with like neighbours, and to about 0.03 electron. In our tests an imbalance of under 0.2 electron followed the gradient poorly.", "At Y1, Y2, Y3, Y4, S1 and S2, a coarser mesh of k-points may change the gradient by up to a quarter, or by 0.04 × 10²¹ V/m² where it is small."]}, "run_times": {"this_property": ["r²SCAN single point with electric field gradients, 2 runs (22 atoms): 19 s (216 k-points) and 33 s (384 k-points) on 16 vCPUs (AMD EPYC).", "r²SCAN single point (22 atoms, 216 k-points): 30 s on 16 vCPUs (AMD EPYC).", "Together these used 22 vCPU-minutes."]}}